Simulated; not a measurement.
{"formula": "BaZn2(AsO4)2", "space_group": "P2_1/c", "property": "point defect", "of": {"defect": "F on O's site", "site": ["O", "4e", 0.4383, 0.6381, 0.6206]}, "method": {"name": "HSE06 supercell at one k-point, with the atoms held where r²SCAN left them after a search in PBEsol, and corrected for its size", "program": "VASP 6.6.1, with our DFT code for the band gap and the permittivities, and pydefect 0.10.1 for the correction"}, "notes": ["Only the nearest neighbours are listed, so longer bonds may be left out.", "The remaining notes are on the crystal's structure and ground state.", "The gap in r²SCAN is typically 20 to 30% too narrow, by our tests."], "caution": "Some of these results are doubtful; see the notes after them.", "values": {"host_band_gap_eV": 5.2, "stable_charges": [1, -1], "transition_levels": [{"charges": "+1/-1", "above_valence_band_eV": 3.37, "below_conduction_band_eV": 1.83}]}, "structure": {"cell": {"a": 8.831, "b": 10.027, "c": 9.405, "beta": 91.41}, "sites": [["Ba", "4e", 0.2491, 0.0855, 0.1097], ["Zn", "4e", 0.0804, 0.6857, 0.0568], ["Zn", "4e", 0.4291, 0.0758, 0.7194], ["As", "4e", 0.0598, 0.0861, 0.7431], ["As", "4e", 0.4476, 0.7007, 0.067], ["O", "4e", 0.0093, 0.0638, 0.3076], ["O", "4e", 0.06, 0.1958, 0.6081], ["O", "4e", 0.0547, 0.6308, 0.6226], ["O", "4e", 0.2364, 0.08, 0.8174], ["O", "4e", 0.282, 0.6424, 0.0018], ["O", "4e", 0.4195, 0.1942, 0.5594], ["O", "4e", 0.4383, 0.6381, 0.6206], ["O", "4e", 0.4903, 0.1032, 0.2959]], "relaxed_in": "r²SCAN", "starting_structure": "a measured one from the Crystallography Open Database"}, "ground_state": {"method": "r²SCAN", "program": "our DFT code", "energy_above_hull_meV_per_atom": 0, "magnetic_order": "none"}, "notes_on_the_results": {"notes": ["Charges from +1 to −1 were calculated, in a supercell of 104 atoms whose images lie 12.7 Å apart. There, at one mean-value k-point, away from Γ, VASP relaxed 14 defect structures with PBEsol, and then, with r²SCAN, the best at each charge that the defect held. A relaxation stops, often at its first step in the second functional, once it is predicted to gain under 4 meV more in the first or 8 meV in the second, and that gain is counted. One that runs out of steps may have up to 50 meV left. The size correction (after Kumagai and Oba) uses a static permittivity of 7.2 to 7.5 by axis. Of three sites it is on the one that is lowest at a charge of +1, by 0.10 and 0.20 eV in PBEsol. Its other charges were started only there, and on another site its levels may differ. Of the eight sites that O has, only three were calculated.", "VASP then ran HSE06 on three of the defect's structures and on the perfect cell, with the atoms held. Those are the states that were stable in r²SCAN or might become so, and the hybrid hasn't tested any other charge. The valence-band top is the perfect cell's highest level, moved by r²SCAN's step from its k-point to the true top, and the gap of 5.2 eV is HSE06's by our DFT code.", "As the Fermi level rises through the gap, the defect's charge goes from +1 to −1. (+1/−1) lies 3.37 eV above the valence-band top and 1.83 eV below the conduction-band bottom. It takes more than one electron at once (negative U), and there the charge 0 lies 0.40 eV higher.", "Counting from the valence-band top, the study from r²SCAN's energies, in the same gap, has (+1/−1) at 3.24 eV.", "At a charge of +1, it has 1 As at 1.78 Å, where O had 1 As at 1.70 Å and 1 Zn at 1.98 Å (of which 1 Zn is now 2.62 Å away). At a charge of −1, it has 1 Zn at 2.02 Å and 2 Ba at 2.59 to 2.70 Å, where O had 1 As at 1.70 Å and 1 Zn at 1.98 Å (of which 1 As is now 2.84 Å away), and lies 1.5 Å off the site.", "HSE06 often makes so wide a gap too narrow, by a few tenths of an eV or, in the widest, by over 2 eV, so levels may lie further from one edge or both than is given, and one just inside the true gap may be missed."], "on_the_method": {"known_error": "Twenty donors' levels were 0.13 eV from measured ones on average, but the eight deeper than 0.1 eV were 0.3 off and the worst 1.2."}}, "run_times": {"this_property": ["Our DFT code, r²SCAN single point (52 atoms, 16 k-points): 13 s on 16 vCPUs (AMD EPYC).", "Our DFT code, HSE06 single point (52 atoms, 8 k-points): 4.2 min on 32 vCPUs (AMD EPYC).", "Our DFT code, r²SCAN single point with band energies (52 atoms, 24 k-points, bands at 4 k-points): 19 s on 16 vCPUs (AMD EPYC).", "Our DFT code, r²SCAN DFPT Γ-point phonons, permittivity and Born charges with their ground state (52 atoms, 16 k-points, further k-points of its own for the field's response): 4.8 min on 16 vCPUs (AMD EPYC).", "pydefect, finite-size charge corrections, 15 runs: 2 to 3 s each on 4 vCPUs (AMD EPYC), summing to 34 s.", "Its runs, timed or not, include those on the perfect crystal, and the semilocal search for the defect's structures."]}}